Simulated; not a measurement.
{"subject": "Segregation of Cu in place of Co to the coincidence interface of Si-terminated CoSi2(111) with Ti(0001)", "series": ["Guests in place of Co at the coincidence interface of Si-terminated CoSi2(111) with Ti(0001), in which the guest changes", "Cu in place of Co at the interfaces of CoSi2 (fluorite), in which the other material or the faces that meet changes"], "method": "Plane-wave PAW r²SCAN, at a cutoff of 510 eV, with no spin–orbit coupling, zero-point energy or entropy. The periodic cell has 153 sites and one guest for every 0.86 nm² of the interface, 9.9 Å from its images. Its size is fixed, and its second interface, whose atoms are held, is 15.2 Å away across the CoSi2. The learned potential PET-MAD proposed forms at the interface from 30 starts. r²SCAN relaxed 3 of those forms, mostly the likeliest to be lowest. The perfect crystal, in a cell of 96 sites, was searched likewise. Throughout, the perfect crystal included, the guest replaces one Co atom. It may prefer another sort of site, which isn't compared here. A guest beside a vacancy wasn't tried, and a large one may lie lower there. Nor was it tried on the sites of the Ti or inside that, where it may lie lower. Relaxations ran to 0.015 eV/Å, looser than the program's default, on 4 k-points with a Gaussian smearing of 0.25 eV. Each energy is a single point on 30 k-points, at a smearing of 0.15 eV, with a search for lower electronic states, extrapolated to no smearing. In those the program solves a few k-points and interpolates to the rest, which isn't its default, and the search's trials take a coarser mesh. The other cells' meshes are about as dense. The other methods are such single points on r²SCAN's lowest structures, scaled to their own volume of CoSi2: PBEsol (390 eV, lengths × 0.9993) and RPBE (390 eV, lengths × 1.0144). Neighbours are an element's atoms up to 1.25 times as far as its nearest. A Bader charge is left out where the program warned that the basins are ill-defined. A segregation energy is a form's energy less that of the guest's lowest form in the perfect crystal, so a negative one means that the interface binds it. Whether the guest would dissolve or precipitate isn't tested.", "known_errors": "In our tests on 6 cases at interfaces, twice the area moved the lowest segregation energy by 0.04 eV on average (8% of the mean size, and at most 0.11 eV), and the change in the work of separation by 0.07 eV on average (8% of the mean size, and at most 0.18 eV). Harder searches on other potentials found a form over 0.05 eV lower, in the bulk or at the interface, in none of 20 random cases, and on the faces in 4 of 20. None of those tests had a compound wire or SiO2. ", "lab_check": "Too few measurements could be compared to pass or fail our segregation energies at interfaces. Against the only one, a loosely measured enthalpy at Al's interface with Al₂O₃, r²SCAN bound the guest too weakly, by 57% of the measured size.", "clean_interface": {"method": "r²SCAN", "surface_cells_of_wire_and_partner": [7, 12], "angle_between_their_shortest_lattice_vectors_deg": 10.9, "wire_strain_percent": 0, "partner_principal_strains_percent": [-2.2, -2.2], "wire_thickness_A": 15.2, "partner_thickness_A": 9.3, "wire_atoms_in_a_full_layer": 21, "wire_atoms_added_at_the_interface": 0, "wires_outer_layers": [{"atoms": 21, "spacing_from_the_partners_first_layer_A": 2.54}], "pairs_across_the_interface": {"Co-Ti": {"shortest_A": 2.64, "within_3.43_A": {"pairs_per_nm2": 22.2, "mean_A": 2.83}}, "Si-Ti": {"shortest_A": 2.46, "within_3.25_A": {"pairs_per_nm2": 37.4, "mean_A": 2.69}}}, "a_layer_of_the_wire": "It has 3 planes, over which its values are means. The outermost plane is 1.81 Å from the partner's first layer.", "work_of_separation_J_m2": 4.07, "work_of_parting_one_layer_within_the_wire_J_m2": 3.36, "partner": "Every layer of it has distorted, by 0.51 to 0.93 Å.", "doubts": ["Some of these results are doubtful; see the notes after them."], "found_by": "learned potentials' searches over translations and the number of the wire's formula units, with the lowest forms relaxed in r²SCAN. The orientation and termination were chosen, and the interface was kept sharp.", "notes_on_the_results": {"doubts": ["It has an electronic state 0.18 eV a cell below the one in which it was relaxed."]}}, "doubts": ["Some of these results are doubtful; see the notes after them."], "in_the_perfect_crystal": [{"form": "in place of Co", "r²SCAN": {"site_without_the_guest": {"neighbours": "8 Si at a mean 2.30 Å", "Voronoi_volume_A3": 10.6}, "guest_to_neighbours_A": {"Si": [2.37, 2.37, 2.37, 2.37, 2.37, 2.37, 2.38, 2.38]}, "guest_Voronoi_volume_A3": 11.6, "largest_move_of_the_host_A": 0.08, "guest_Bader_charge_e": -0.86, "guest_Hirshfeld_moment_muB": 0.0}, "PBEsol": {"guest_Hirshfeld_moment_muB": 0.0}, "RPBE": {"guest_Hirshfeld_moment_muB": 0.0}}], "at_the_interface": [{"form": "in place of Co, 1.5 Å from the plane (the roomiest site)", "such_places_per_nm2": 3.5, "r²SCAN": {"site_without_the_guest": {"neighbours": "7 Si at a mean 2.33 Å and 3 Ti at a mean 2.81 Å", "Voronoi_volume_A3": 11.0}, "guest_to_neighbours_A": {"Si": [2.29, 2.38, 2.39, 2.39, 2.49, 2.51, 2.54], "Ti": [2.65, 2.86, 2.88]}, "guest_Voronoi_volume_A3": 12.2, "largest_move_of_the_host_A": 0.59, "guest_Bader_charge_e": -0.78, "guest_Hirshfeld_moment_muB": 0.01}, "PBEsol": {"guest_Hirshfeld_moment_muB": 0.0}, "RPBE": {"guest_Hirshfeld_moment_muB": 0.0}}, {"form": "in place of Co, 1.6 Å from the plane", "such_places_per_nm2": 3.5, "r²SCAN": {"site_without_the_guest": {"neighbours": "7 Si at a mean 2.31 Å and 3 Ti at a mean 2.87 Å", "Voronoi_volume_A3": 10.9}, "guest_to_neighbours_A": {"Si": [2.33, 2.37, 2.38, 2.38, 2.43, 2.45, 2.45], "Ti": [2.74, 2.85, 2.92]}, "guest_Voronoi_volume_A3": 12.0, "largest_move_of_the_host_A": 0.57, "guest_Bader_charge_e": -0.72, "guest_Hirshfeld_moment_muB": 0.0, "segregation_energy_eV": 0.03}}, {"form": "in place of Co, 1.7 Å from the plane (the tightest site)", "such_places_per_nm2": 1.17, "r²SCAN": {"site_without_the_guest": {"neighbours": "7 Si at a mean 2.28 Å and 1 Ti at a mean 2.64 Å", "Voronoi_volume_A3": 10.7}, "guest_to_neighbours_A": {"Si": [2.29, 2.29, 2.29, 2.34, 2.36, 2.37, 2.37], "Ti": [2.75]}, "guest_Voronoi_volume_A3": 11.5, "largest_move_of_the_host_A": 0.11, "guest_Hirshfeld_moment_muB": 0.02, "segregation_energy_eV": 0.27}}], "cohesion": {"method": "The cell is parted between its two materials by 13 Å of vacuum, with a dipole correction, and relaxed. The change in the work of separation is the guest's energy on the faces less that in its lowest form at the interface (Rice and Wang's measure), so a positive one strengthens it and a negative one embrittles it. This is ideal brittle parting, with no plasticity, and it matters only as far as the guest gathers there. r²SCAN relaxed 2 of the potential's forms on the faces. The two materials stay joined at the cell's second interface.", "lab_check": "This sort missed its lab check, of the sign of a guest's effect on adhesion. With the guest in the lowest form that counted on either face, r²SCAN (in some cases r²SCAN+rVV10) had the right sign in 12 of 13 cases where it lowers a measured adhesion, and in 6 of 11 where it raises one (3 of 11 before we found values on oxides' faces unsound, and stopped counting them). With the guest kept on the wire's face those were 9 of 13 and 9 of 11. Most of the measurements are loose, and a bare face can be far more reactive than a real one.", "doubts": ["Some of these results are doubtful; see the notes after them."], "with_the_guest_on_the_face_of_the_wire": {"form": "in place of Co, 0.5 Å beneath the outermost plane of the face of CoSi2, though open to the vacuum", "r²SCAN": {"site_without_the_guest": {"neighbours": "7 Si at a mean 2.29 Å"}, "guest_to_neighbours_A": {"Si": [2.36, 2.36, 2.36, 2.4, 2.4, 2.4, 2.5]}, "largest_move_of_the_host_A": 0.16, "guest_Bader_charge_e": -0.57, "guest_Hirshfeld_moment_muB": 0.0, "change_in_work_function_eV": -0.03, "segregation_energy_eV": -0.58}, "PBEsol": {"guest_Hirshfeld_moment_muB": 0.0}, "RPBE": {"guest_Hirshfeld_moment_muB": 0.0}}, "with_the_guest_on_the_face_of_the_other_material": {"form": "1.3 Å beyond the outermost plane of the face of Ti, with one Co site left empty on the other face", "r²SCAN": {"site_without_the_guest": {"neighbours": "7 Si at a mean 2.29 Å"}, "guest_to_neighbours_A": {"Ti": [2.31, 2.77]}, "largest_move_of_the_host_A": 1.02, "guest_Hirshfeld_moment_muB": 0.11, "change_in_work_function_eV": 0.01, "segregation_energy_eV": 0.71}, "PBEsol": {"guest_Hirshfeld_moment_muB": 0.06}, "RPBE": {"guest_Hirshfeld_moment_muB": 0.11}}, "notes_on_the_results": {"doubts": ["In r²SCAN, PBEsol and RPBE, on the faces, the cell without the guest is magnetic, and the guest can change its moments.", "The clean CoSi2 parts more easily within itself, so this isn't where the joint would break, and its own atoms may also gain by staying on the other face."]}}, "structure": {"about": "The lowest form at the interface, relaxed in r²SCAN, in Å, from the guest outwards. The interface is normal to z.", "cell": [[9.396, 3.255, 0.0], [-7.517, 6.51, 0.0], [0.0, 0.0, 24.549]], "atoms": "Cu 0.00 0.00 0.00; Si 1.74 -1.32 0.67; Si -1.90 -1.33 0.56; Si -1.93 0.99 -1.01; Si 1.96 0.96 -0.99; Si 0.03 -0.12 -2.48; Si 0.08 2.40 0.74; Si 0.03 -2.34 -1.00; Ti -1.71 0.99 1.76; Ti -0.16 -1.05 2.65; Ti 1.92 0.99 1.90; Co -1.88 3.11 -0.12; Co 2.00 3.07 -0.09; Co 3.68 -0.24 -0.06; Co -3.71 -0.14 -0.13; Co -1.85 0.93 -3.24; Co 1.90 0.93 -3.23; Co -1.88 -3.39 -0.30; Co 1.87 -3.43 -0.13; Co 0.03 -2.28 -3.25; Ti 1.17 -3.30 2.48; Si 0.03 4.18 -1.01; Si -3.77 2.03 0.58; Si 3.94 1.86 0.54; Si -1.86 3.12 -2.47; Si 1.91 3.11 -2.46; Ti -3.56 -0.74 2.53; Si -0.10 -4.46 0.48; Si -3.75 -0.15 -2.48; Si 3.77 -0.18 -2.45; Si 0.03 2.02 -4.03; Ti -1.89 -3.33 2.40; Si 3.75 -2.35 -0.99; Si -3.78 -2.34 -1.01; Si 1.90 -3.41 -2.48; Si -1.88 -1.24 -4.04; Si 1.91 -1.23 -4.03; Si -1.87 -3.41 -2.58; Ti -1.36 3.69 2.55; Ti 3.72 -2.26 1.86; Ti 0.61 1.84 4.40; Ti -1.47 0.17 4.59; Ti 2.00 -0.53 4.36; Ti 1.22 3.93 2.68; Co 0.03 4.18 -3.26; Ti 4.70 0.17 2.56; Ti -3.82 1.78 3.35; Co -3.77 -2.32 -3.26; Co 3.78 -2.32 -3.25; Ti -0.36 -2.97 4.76; Si -5.59 0.94 -1.02; Si 5.70 -1.20 0.49; Ti 3.43 1.88 4.34; Si -3.73 2.02 -4.03; Si 3.76 2.03 -4.03; Si -1.86 0.93 -5.55; Si 1.90 0.94 -5.55; Ti -3.01 -2.04 4.73; Si 0.02 -2.31 -5.56; Si 0.02 -4.47 -4.03; Ti -5.76 0.75 1.65; Ti -2.02 2.75 5.10; Ti 2.38 -3.18 5.04; Co -5.62 0.94 -3.26; Ti 4.43 -1.47 4.62; Co 0.02 2.02 -6.32; Ti 0.13 -1.07 6.59; Co 1.91 -1.23 -6.32; Co -1.86 -1.23 -6.33; Ti -3.89 0.76 5.63; Si 0.03 4.19 -5.57; Si 5.66 -1.24 -4.04; Si 0.02 -0.15 -7.09; Si -3.74 -2.32 -5.57; Si 3.79 -2.32 -5.56; Ti 1.98 0.97 6.82; Ti -0.83 1.56 7.11; Co -3.73 2.03 -6.32; Co 3.77 2.03 -6.32; Ti 1.04 3.67 6.64; Co 0.02 -4.47 -6.33; Ti -2.65 -0.78 7.33; Ti 2.74 -1.75 7.18; Si -1.85 3.11 -7.08; Si -5.62 0.94 -5.56; Si 1.90 3.12 -7.09; Si -3.74 -0.14 -7.08; Si 3.79 -0.14 -7.09; Ti -6.50 1.19 4.62; Si 1.91 -3.39 -7.08; Ti -1.91 -3.42 7.07; Si -1.86 -3.40 -7.12; Ti 4.71 0.38 6.66; Ti 0.97 -3.96 7.34; Co 5.67 -1.23 -6.33; Ti 7.06 -1.53 4.74; Si 0.03 2.02 -8.61; Si 1.91 -1.21 -8.61; Si -1.85 -1.23 -8.63; Ti -5.51 -0.26 7.19; Ti -3.74 2.06 8.16; Ti 1.20 -0.51 9.16; Co 0.03 -0.14 -9.39; Ti 1.00 2.29 9.16; Si -3.73 2.03 -8.62; Ti -1.28 0.41 9.51; Si 3.77 2.03 -8.61; Ti 5.71 -2.31 7.40; Ti -0.61 -2.47 9.32; Si 0.02 -4.48 -8.63; Ti 3.52 1.07 9.16; Co -1.83 3.11 -9.38; Co 1.90 3.11 -9.39; Co -3.75 -0.15 -9.38; Co 3.78 -0.13 -9.39; Co 1.90 -3.37 -9.38; Co -1.85 -3.39 -9.46; Ti -3.27 -2.78 9.32; Si -1.86 0.92 -10.14; Si 5.67 -1.22 -8.63; Si 1.91 0.95 -10.19; Ti 3.96 -1.54 9.51; Si 0.03 -2.30 -10.19; Ti -1.86 3.03 10.12; Ti -3.80 -0.09 10.12; Ti 1.98 -3.35 10.12; Si 0.03 4.19 -10.19; Si 3.81 -2.30 -10.14; Si -3.74 -2.31 -10.19; Ti -6.36 0.72 9.51; Si -0.02 1.88 11.46; Si -1.86 -1.31 11.40; Si -5.63 0.97 -10.14; Si 0.02 -0.14 -11.65; Si 2.06 -1.19 11.46; Si -1.81 3.07 -11.62; Co 1.91 0.95 12.00; Co 0.10 -2.25 11.98; Si 1.91 3.13 -11.65; Ti 7.72 -1.67 9.32; Si -3.79 -0.15 -11.62; Si 3.68 2.15 11.46; Si -0.04 -4.43 11.40; Si 1.93 -3.33 -11.62; Si -3.73 2.03 11.49; Si 3.80 -0.14 -11.65; Co -1.93 0.88 12.09; Si -1.85 -3.39 -11.72; Co 0.04 4.11 11.98; Co -3.82 -2.27 11.98; Si 5.74 -1.19 11.40; Co 3.89 -2.34 12.09; Co -5.64 1.05 12.09"}, "notes_on_the_results": {"doubts": ["In r²SCAN, at the interface, the cell without the guest is magnetic, which may be an artefact."]}, "run_times": ["relaxations with the learned potential PET-MAD, which propose the guest's sites, 3 runs (96 to 153 atoms): 48 to 184 s each on 16 vCPUs (AMD EPYC, Intel Xeon).", "r²SCAN relaxation, 8 runs (96 to 153 atoms): 69 to 2,569 s each on 8 vCPUs (AMD EPYC, Intel Xeon).", "r²SCAN single point, with a search for lower electronic states, in the DFT code, 2 runs (96 atoms): 477 to 494 s each on 8 vCPUs (AMD EPYC).", "PBEsol stresses of the perfect crystal, for its lattice, in the DFT code (3 atoms): 6 s on 16 vCPUs (AMD EPYC).", "PBEsol single point, with a search for lower electronic states, in the DFT code, 2 runs (96 atoms): 176 to 219 s each on 8 vCPUs (AMD EPYC).", "RPBE stresses of the perfect crystal, for its lattice, in the DFT code (3 atoms): 6 s on 16 vCPUs (AMD EPYC).", "RPBE single point, with a search for lower electronic states, in the DFT code, 2 runs (96 atoms): 163 to 227 s each on 8 vCPUs (AMD EPYC).", "r²SCAN single point, with a search for lower electronic states, in the DFT code (153 atoms): 7,226 s on 16 vCPUs (AMD EPYC).", "r²SCAN single point, with a search for lower electronic states, in the DFT code, 5 runs (153 atoms): 62 to 197 s each on one H100.", "PBEsol single point, with a search for lower electronic states, in the DFT code, 3 runs (153 atoms): 21 to 37 s each on one H100.", "PBEsol single point, with a search for lower electronic states, in the DFT code, 2 runs (153 atoms): 17 to 31 s each on one H200.", "RPBE single point, with a search for lower electronic states, in the DFT code, 3 runs (153 atoms): 32 to 50 s each on one H100.", "RPBE single point, with a search for lower electronic states, in the DFT code, 2 runs (153 atoms): 24 to 29 s each on one H200.", "r²SCAN relaxation (153 atoms): 25 s on one H200.", "r²SCAN relaxation, 4 runs (153 atoms): 33 to 91 s each on one H100.", "r²SCAN single point, with a search for lower electronic states, in the DFT code (153 atoms): 63 s on one H200."]}